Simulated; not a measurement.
{"formula": "Lu2Te5O13", "space_group": "P-1", "property": "band gap under pressure", "method": {"name": "r²SCAN+rVV10, from cells of slightly less and more volume with the shape and atoms relaxed, at 0 K", "program": "dft", "known_error": "In our tests of r²SCAN on nine mostly stiff crystals without moments, the gap's dE/d ln V was on average 1.0 eV from the measured one and its dE/dP 7 meV per GPa, though a soft crystal's error per GPa can be many times that."}, "notes": ["Its molecules, chains or layers are only weakly bound to one another, so the modulus, and any slope per GPa, is rough.", "The slopes leave out spin–orbit coupling, which can change them.", "The remaining notes are on the crystal's structure and ground state.", "The gap in r²SCAN+rVV10 is typically 20 to 30% too narrow, by our tests."], "caution": "Some of these results are doubtful; see the notes after them.", "values": {"gap_slope_with_pressure_meV_per_GPa": -38.4, "gap_slope_with_log_volume_eV": 1.9, "least_direct_gap_slope_with_log_volume_eV": 0.9, "hydrostatic_bulk_modulus_GPa": 49.6}, "structure": {"cell": {"a": 6.829, "b": 8.556, "c": 10.418, "alpha": 88.34, "beta": 86.54, "gamma": 74.73}, "sites": [["Lu", "2i", 0.0001, 0.2603, 0.2614], ["Lu", "2i", 0.449, 0.47, 0.3193], ["Te", "2i", 0.1277, 0.3493, 0.6038], ["Te", "2i", 0.1579, 0.8042, 0.1354], ["Te", "2i", 0.2717, 0.3964, 0.9809], ["Te", "2i", 0.2913, 0.8802, 0.4706], ["Te", "2i", 0.4371, 0.9054, 0.8025], ["O", "2i", 0.0403, 0.3517, 0.0648], ["O", "2i", 0.0569, 0.821, 0.5363], ["O", "2i", 0.0631, 0.2694, 0.78], ["O", "2i", 0.0636, 0.0168, 0.193], ["O", "2i", 0.1286, 0.4931, 0.3989], ["O", "2i", 0.2325, 0.5012, 0.6837], ["O", "2i", 0.3135, 0.7354, 0.7905], ["O", "2i", 0.3266, 0.2255, 0.2788], ["O", "2i", 0.3375, 0.7374, 0.2685], ["O", "2i", 0.3362, 0.5129, 0.1156], ["O", "2i", 0.3446, 0.985, 0.6226], ["O", "2i", 0.4577, 0.1916, 0.0177], ["O", "2i", 0.4683, 0.6716, 0.4986]], "relaxed_in": "r²SCAN+rVV10", "starting_structure": "a measured one from the Crystallography Open Database"}, "ground_state": {"method": "r²SCAN+rVV10", "program": "dft", "energy_above_hull_meV_per_atom": 1, "band_gap_eV": 3.33, "band_gap_with_spin_orbit_eV": 3.28, "magnetic_order": "none"}, "notes_on_the_results": {"notes": ["With 2% less and more volume (steps of 0.02 in ln V), and the shape and atoms relaxed, the pressure changes by +1.07 and −0.91 GPa, which is a bulk modulus of 49.6 GPa. Each 1% of volume changes a by 0.20%, b by 0.35% and c by 0.45%, and the angles too.", "The r²SCAN+rVV10 gap changes by −39 meV when squeezed and by +37 meV when stretched, so dE/d ln V is 1.90 eV and dE/dP is −38.4 meV per GPa.", "The least direct gap changes by −22 meV when squeezed and by +14 meV when stretched, so its dE/d ln V is 0.90 eV and its dE/dP is −18.2 meV per GPa. The two sides differ, so that slope is rough.", "A slope of under 1 eV in the volume is within the method's error, so even its sign is unsure."]}, "run_times": {"this_property": ["r²SCAN+rVV10 relaxation in a fixed cell, 9 runs (40 atoms, 72 k-points): from 56 s (1 step) to 3.8 min (8 steps) on 16 vCPUs, summing to 21 min.", "r²SCAN+rVV10 single point with band energies, 3 runs (40 atoms, 18 k-points, bands at 52 k-points): 25 to 48 s each on 16 vCPUs (Intel Xeon), summing to 2.0 min.", "Together these used 6.1 vCPU-hours."]}}